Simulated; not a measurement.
{"formula": "CaRh3SnGe", "space_group": "P-6m2", "property": "optical response and colour of a metal", "method": {"name": "r²SCAN", "program": "dft", "known_error": "In our tests on 21 metals, its reflectance near 633 nm missed the measured one by 4 percentage points in the median, but by 19 to 28 in copper, TiN and AuAl₂, and in an earlier test by 38 in VN."}, "notes": ["The spectrum is that of independent particles, without local fields or spin–orbit coupling. The free electrons' damping isn't calculated, but taken as 0.1 eV. The transitions between bands are smeared by 0.1 eV, and their lifetimes, which would smooth peaks and dips, are left out.", "A reflectance is a flat surface's at normal incidence, and the colour is that of its mirror reflection in daylight. They and ε are means over polarisations. The film is free-standing and has that mean ε, and the sunlight is AM1.5G. The sphere is far smaller than the wavelength, and a value for a range is a mean over photon energy.", "The lowest plasmon is taken as the first energy at which ε₁ rises through zero with an ε₂ under 2, or under 5 if that zero is sharp. The strongest peak of energy loss can lie far higher. Over 8 eV ε₁ often grazes zero, so the plasmon can be many eV wide, and another zero could have counted. Its energy hasn't been tested against measurement."], "structure": {"cell": {"a": 5.753, "c": 3.863}, "sites": [["Ca", "1a", 0, 0, 0], ["Rh", "3k", 0.5073, 0.4927, 0.5], ["Sn", "1c", "1/3", "2/3", 0], ["Ge", "1e", "2/3", "1/3", 0]], "relaxed_in": "r²SCAN", "starting_structure": "a calculated one from the Open Quantum Materials Database"}, "values": {"unscreened_plasma_energy_of_free_electrons_eV": 4.91, "least_unscreened_plasma_energy_over_polarisations_eV": 2.8, "polarisation_of_plasmon_and_onset": "along c", "lowest_plasmon_eV": 14.82, "interband_onset_eV": null, "reflectance_percent": {"450 nm": 48, "550 nm": 60, "633 nm": 67, "650 nm": 67}, "permittivity_at_633_nm": {"ε1": -9.2, "ε2": 17}, "interband_ε2": {"0.5 eV": 36, "0.75 eV": 15, "1 eV": 18, "1.25 eV": 25, "1.5 eV": 24, "2 eV": 15, "3 eV": 7.8, "5 eV": 7.0}, "plasmonic_quality_−ε1/ε2_at_633_nm": 0.54, "colour_CIELAB": {"L*": 82, "a*": 2, "b*": 13, "C*": 13}, "sunlight_absorbed_by_an_opaque_piece_percent": 39, "daylight_through_a_10_nm_film_percent": 35, "width_of_hyperbolic_range_eV": 0.0, "absorption_of_a_small_sphere_in_water_um2_per_um3": {"400 to 700 nm": 24, "700 to 1350 nm": 3.7}, "mean_interband_ε2_from_800_to_2500_nm": 22}, "ground_state": {"method": "r²SCAN", "program": "dft", "energy_above_hull_meV_per_atom": 44, "magnetic_order": "none"}, "notes_on_the_results": {"notes": ["The free electrons' plasma energy is 4.91 eV (2.8 across c and 7.5 along c). The plasmon is given for light polarised along c, where the crystal conducts best. That polarisation's ε₁ first rises through zero at 4.22 eV, but with an ε₂ of 5.1 that is too damped to count as a plasmon. The lowest zero that is sharp, or has little loss, is the plasmon at 14.82 eV.", "Up to 8 eV, the mean ε₂ of the transitions between bands has local peaks of 25 at 1.3 eV, 7.0 at 5.0 eV and 6.7 at 6.3 eV. For light polarised along c, the ε₂ of the transitions between bands is already over 1 at 0.3 eV, the lowest energy that is looked at, so no onset is given. A clear window, in which it stays under 1 just above the plasmon, is looked for only where the plasmon lies under 5 eV.", "At 633 nm, by axis, ε is −4.8 + 21i across c and −18 + 8.4i along c. Depending on the polarisation, it reflects 59% across c and 83% along c, a contrast of 24 points.", "Between 0.5 and 5 eV, a small sphere of it in water absorbs with its most prominent peak at 4.11 eV, where its cross-section for each volume is 52 μm² per μm³ and ε is −0.77 + 5.0i for the polarisation that absorbs most. The sphere's plasmon needs ε₁ near −3.5 and a small ε₂.", "From 4.81 eV to 6.73 eV, ε₁ is negative for one polarisation and positive for another, and that is the widest of several such stretches. But to count as hyperbolic it has to be larger in size than ε₂ in both, and no such range is 0.05 eV wide. Within that stretch it comes nearest at 5.72 eV, where ε is 1.6 + 5.4i across c and −1.5 + 4.9i along c."]}, "run_times": {"this_property": ["r²SCAN single point with independent-particle optics (6 atoms, 704 k-points, 99 bands, k·p interpolation between the k-points): 58 s on 4 vCPUs (AMD EPYC)."]}}